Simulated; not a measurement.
{"material": "amorphous Si₅₉H₃₂N₉ at 2.355 g/cm³", "family": "covalent amorphous films", "design": {"base": "Si", "second": "H", "second_percent": 32, "third": "N", "third_percent": 9, "fourth": null, "fourth_percent": 0, "packing": 105}, "nominal_atomic_percent": {"H": 32.0, "N": 9.0, "Si": 59.0}, "method": "Learned potentials (NEPs) cooled 6 melts of about 130 atoms (starting temperature 2400 to 2900 K) at 5.9 to 85 K/ps, at the design's density. Of several coolings of each, the amorphous one of lowest energy was annealed by the learned potential PET-MAD. The amorphous ones were 6 from NEP89. r²SCAN+rVV10 then relaxed each glass's atoms at 0 K. Springs hindered gas molecules from forming while it was hot, and where there is Si they also hinder any O from bonding to C or H. The density is an input. So fast a quench leaves far more dangling bonds than a real film has, and the composition may really crystallise or unmix. VASP then calculated the cells in r²SCAN+rVV10 at one k-point, without spin. A cell counts as relaxed if no force is over 0.15 eV/Å. A learned potential proposes how the ions follow a strain or a field, and directions in which it slides are pinned. That can leave one cell's modulus a fifth too high. The moduli are Voigt's averages, an upper bound. Neighbours are counted within 0.4 Å of the sum of their covalent radii but not across four-membered rings, and their means are over the atoms other than hydrogen. The mean bond length averages each kind of bond's median, and leaves out bonds to hydrogen. The formation energy is from the elements' crystals and molecules, whose runs had their own cutoff and k-meshes, with no correction. The electrons' responses are plain r²SCAN's. The spectrum is of independent electrons on a finer mesh, with the empty bands raised by HSE06's shift. The index is at 633 nm, from ε∞ in a finite field, with that spectrum's dispersion. A defect's absorption can pull a cell's index below √ε∞.", "check_against_measurements": {"summary": "Against measurements on deposited films, at their measured densities, this method's mean error, and its root-mean-square error in a change, were: Young's modulus 15% high and 31% (9 cases, and 4 with no value); index 31% high and 76% (10 cases, and 7 with no value); dielectric constant κ 4% low and 23% (13 cases, and 1 with no value). Over amorphous materials of all sorts, they were 1% high and 2% for 50 bond lengths, and 1% high and 13% for 53 coordination numbers. The index did no better than predicting no change. No formation energy or thermal conductivity was compared.", "properties": {"Young's modulus": {"bar": "missed, with an error in a change of 31%, against a bar of 22% and 143% for predicting no change", "least_change_taken_as_resolved": "37%"}, "dielectric constant κ": {"bar": "missed, with an error in a change of 23%, against a bar of 15% and 40% for predicting no change", "least_change_taken_as_resolved": "27%"}, "mean bond length": {"bar": "missed, with an error in a change of 2.7% among films, against a bar of 2% and 22% for predicting no change", "least_change_taken_as_resolved": "4%"}, "mean coordination number": {"bar": "missed, with an error in a change of 13% (15% among films), against a bar of 10% and 69% for predicting no change", "least_change_taken_as_resolved": "17%"}}, "failed": {"refractive index": "an error in a change of 76%, against a bar of 3.5% and 18% for predicting no change"}}, "caution": "Some of these results are doubtful; see the notes after them.", "density_g_per_cm3": {"mean": 2.355, "standard_error": 0.0, "cells": 6}, "youngs_modulus_gpa": {"mean": 104.25, "standard_error": 2.705, "cells": 6}, "refractive_index": {"mean": 3.577, "standard_error": 0.053, "cells": 3}, "static_dielectric_constant": {"mean": 15.322, "standard_error": 0.892, "cells": 3}, "mean_coordination": {"mean": 3.896, "standard_error": 0.017, "cells": 6}, "mean_bond_length_angstrom": {"mean": 2.186, "standard_error": 0.002, "cells": 6}, "formation_energy_ev_per_atom": {"mean": 0.061, "standard_error": 0.008, "cells": 6}, "pressure_gpa": {"mean": 7.014, "standard_error": 0.173, "cells": 6}, "reuss_lower_bound_on_youngs_modulus_gpa": 101.724, "neighbours": {"H": {"N": {"number": 0.044, "median_distance_angstrom": 1.025}, "Si": {"number": 0.976, "median_distance_angstrom": 1.485}}, "N": {"H": {"number": 0.157, "median_distance_angstrom": 1.025}, "Si": {"number": 2.957, "median_distance_angstrom": 1.735}}, "Si": {"H": {"number": 0.529, "median_distance_angstrom": 1.485}, "N": {"number": 0.449, "median_distance_angstrom": 1.735}, "Si": {"number": 3.037, "median_distance_angstrom": 2.32}}}, "notes_on_the_results": {"remarks": ["Cell 3 gave no response to a field. Its ε∞ was very uneven or far too large, as a level in the gap can make it, and is left out.", "Cell 2's response to a field is kept, but is doubtful. Its gap in r²SCAN is under 0.25 eV on the spectrum's finer mesh, and defect levels often inflate such a cell's ε∞, which here is 13.7.", "Where a cell's gap on that mesh is over 0.25 eV, ε∞ is 11.0, 12.1.", "HSE06's highest filled and lowest empty levels at Γ, which may be a defect's, lie 1.15, 0.62, 0.45, 0.94 eV apart in the cells. It puts the six levels on each side of the gap 0.39 eV further apart, on average, than r²SCAN does.", "The cells' own indices are 3.606, 3.484, 3.653.", "These cells' mean spectrum absorbs at the index's wavelength (α is about 100,000 cm⁻¹), so that figure is the real part."]}, "run_times": ["melt and quenches on learned NEPs in LAMMPS, and an anneal on PET-MAD-S 1.6, 6 runs (128 to 132 atoms): 3,412 to 3,638 s each on 4 vCPUs (Intel Xeon).", "r²SCAN+rVV10 relaxation in VASP, 6 runs (128 to 132 atoms): 912 to 2,831 s each on 16 vCPUs (AMD EPYC, Intel Xeon).", "r²SCAN response to a field in VASP, 4 runs (128 to 132 atoms): 1,464 to 3,493 s each on 16 vCPUs (AMD EPYC).", "r²SCAN+rVV10 force constants in VASP, 4 runs (128 to 132 atoms): 523 to 1,881 s each on 16 vCPUs (AMD EPYC, Intel Xeon).", "r²SCAN+rVV10 elastic constants in VASP, 6 runs (128 to 132 atoms): 985 to 2,118 s each on 16 vCPUs (AMD EPYC, Intel Xeon).", "HSE06 levels in VASP, 4 runs (128 to 132 atoms): 97 to 185 s each on 16 vCPUs (AMD EPYC, Intel Xeon).", "r²SCAN optical spectrum in VASP, 4 runs (128 to 132 atoms): 594 to 781 s each on 16 vCPUs (AMD EPYC, Intel Xeon)."]}